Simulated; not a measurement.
{"formula": "ScPdAs", "space_group": "Pnma", "property": "relaxed structure and formation energy", "method": {"name": "r²SCAN", "program": "dft", "known_error": "On compounds other than oxides and halides in our tests, it missed measured formation enthalpies by 0.06 eV per atom and volumes by 1.6% on average. Its competing phases and elements may have used any of our builds. Put on one zero, their energies agreed within 0.13 meV per atom in nine of ten, but about one magnetic run in fifty ended in another state."}, "notes": ["A learned potential took the relaxation's first steps, and DFT finished it. No distortion of lower symmetry was looked for, except any that an order of spins or orbitals brings, so the crystal may be unstable against one.", "The hull is built from a list of measured and predicted phases of these elements, in the same method. Most of those were relaxed by a learned potential and then loosely by DFT, which in a few left the potential's cell as it was.", "In our tests the cohesive energies of 22 transition metals missed by 0.4 eV per atom on average, and a compound carries its elements' errors in proportion.", "The formation energy is relative to hcp Sc (ferromagnetic in r²SCAN, unlike the real metal; the moments lower that metal by about 40 meV per Sc atom), fcc Pd (ferromagnetic in r²SCAN, unlike the real metal; the moments lower that metal by about 10 meV per Pd atom) and black As (not its usual form)."], "caution": "Some of these results are doubtful; see the notes after them.", "structure": {"cell": {"a": 6.733, "b": 3.937, "c": 7.732}, "sites": [["Sc", "4c", 0.0383, 0.25, 0.1878], ["Pd", "4c", 0.1384, 0.25, 0.5624], ["As", "4c", 0.238, 0.25, 0.8765]], "relaxed_in": "r²SCAN", "before_relaxation": {"source": "a calculated one from the Alexandria database", "space_group": "Pnma", "cell": {"a": 6.73, "b": 3.973, "c": 7.779}, "sites": [["Sc", "4c", 0.0367, 0.25, 0.1864], ["Pd", "4c", 0.1407, 0.25, 0.5616], ["As", "4c", 0.2401, 0.25, 0.876]]}}, "values": {"formation_energy_eV_per_atom": -1.212, "energy_above_hull_meV_per_atom": 0, "cohesive_energy_eV_per_atom": 4.88, "band_gap_eV": 0.0, "states_at_fermi_level_per_eV_per_atom": 0.03, "unenhanced_sommerfeld_coefficient_mJ_per_K2_per_mol_of_atoms": 0.07, "density_g_per_cm3": 7.33, "volume_Å3_per_atom": 17.08, "magnetic_order": "none", "dimensions_of_bonding": 3, "is_polar": false, "nearest_neighbours_Å": {"Pd–As": 2.52, "Sc–As": 2.75}, "neighbours": {"Sc": "5 As (2 at 2.75, 1 at 2.76 and 2 at 2.88 Å), 6 Pd at 2.97 to 3.32 Å and 4 Sc (2 at 3.50 and 2 at 3.55 Å)", "Pd": "4 As (1 at 2.52, 2 at 2.58 and 1 at 2.74 Å), 2 Pd at 2.88 Å and 6 Sc at 2.97 to 3.32 Å [PdAs₄ tetrahedron, angles 95 to 117°]", "As": "4 Pd (1 at 2.52, 2 at 2.58 and 1 at 2.74 Å) and 5 Sc (2 at 2.75, 1 at 2.76 and 2 at 2.88 Å)"}, "lowest_mixture_of_other_formulas": [{"formula": "ScAs", "space_group": "Fm-3m", "share_of_atoms": 0.533, "formation_energy_eV_per_atom": -1.593, "structure_is_from": "the Materials Project"}, {"formula": "ScPd5As", "space_group": "P4/mmm", "share_of_atoms": 0.467, "formation_energy_eV_per_atom": -0.733, "structure_is_from": "Alexandria"}], "energy_above_that_mixture_meV_per_atom": -21}, "notes_on_the_results": {"notes": ["The states at the Fermi level are averaged over about 0.1 eV. Its bands overlap so little that this average may be what gives it most of them, so they and the Sommerfeld coefficient are only rough.", "Through its 5 As, Sc shares edges with 6 Sc and 6 Pd, and corners with 8 Sc (Sc–As–Sc 134 to 139°) and 8 Pd. Through its 4 As, Pd shares edges with 6 Sc and 2 Pd, and corners with 8 Sc and 8 Pd (Pd–As–Pd 100 to 129°).", "Another structure of this formula, one built by analogy with a form of ScPdSb, in space group F-43m, lies 70 meV per atom above the crystal.", "The relaxed crystal is itself among the listed phases, one from OQMD.", "No lower state came from starting with parallel spins.", "It has no gap, as the valence and conduction bands overlap, by at least 0.03 eV.", "Its bands, in r²SCAN, touch or overlap only slightly, and that functional can close a real gap."]}, "run_times": {"relaxation_and_ground_state": ["The learned potential PET-MAD, first guess at the structure, which DFT may not use (12 atoms): 16 s on 4 vCPUs (AMD EPYC).", "r²SCAN single point, 5 runs (12 atoms): from 16 s (168 k-points, light settings) to 29 s (168 k-points, spin-polarised, light settings) on 4 vCPUs (AMD EPYC), summing to 1.8 min.", "r²SCAN single point (12 atoms, 450 k-points): 11 s on 16 vCPUs (AMD EPYC).", "r²SCAN relaxation (12 atoms, 90 k-points, 6 steps): 27 s on 4 vCPUs (AMD EPYC).", "r²SCAN single point with band energies, 3 runs (12 atoms, 224 k-points): from 10 s (bands at 53 k-points) to 31 s (bands at 632 k-points) on 16 vCPUs (AMD EPYC), summing to 55 s.", "r²SCAN single point with band energies (12 atoms, 224 k-points, bands at 34 k-points): 27 s on 4 vCPUs (AMD EPYC).", "Together these used 29 vCPU-minutes."]}}